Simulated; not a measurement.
{"formula": "Sr2InGa", "space_group": "P2_1/m", "property": "magnetic moments under pressure", "method": {"name": "r²SCAN, from cells of slightly less and more volume with the shape and atoms relaxed, at 0 K", "program": "dft", "known_error": "In our tests of r²SCAN on three strongly magnetic metals, the net moment's fall with pressure was within 12% of the measured one in two of them, but three times too small in YFe₂, and in 29 crystals whose d ln m/d ln V was 1 or more, another meta-GGA found no magnetic order in half, and typically differed by a factor of two in the rest."}, "caution": "The crystal's structure or ground state is in some doubt; see the notes after the results.", "values": {"log_moment_slope_with_log_volume": 0.86, "hydrostatic_bulk_modulus_GPa": 28.8}, "structure": {"cell": {"a": 6.686, "b": 4.707, "c": 9.014, "beta": 109.81}, "sites": [["Sr", "2e", 0.2107, 0.25, 0.4336], ["Sr", "2e", 0.2158, 0.25, 0.9231], ["In", "2e", 0.6363, 0.25, 0.7824], ["Ga", "2e", 0.6341, 0.25, 0.2859]], "relaxed_in": "r²SCAN", "starting_structure": "a calculated one from the Alexandria database"}, "ground_state": {"method": "r²SCAN", "program": "dft", "energy_above_hull_meV_per_atom": 22, "magnetic_order": "ferrimagnetic"}, "notes_on_the_results": {"notes": ["With 2% less and more volume (steps of 0.02 in ln V), and the shape and atoms relaxed, in the same magnetic order, the pressure changes by +0.60 and −0.55 GPa, which is a bulk modulus of 28.8 GPa. Each 1% of volume changes a by 0.32%, b by 0.15% and c by 0.55%, and the angles too.", "The integral of the spin density's size, which is 0.23 μB per atom, changes by −1.86% when squeezed and by +1.58% when stretched, so d ln m/d ln V is 0.86. The net moment doesn't change.", "The remaining notes are on the crystal's structure and ground state.", "DFT often gives a metal weak moments that the real one lacks, so this one's may not be real."]}, "run_times": {"this_property": ["r²SCAN relaxation in a fixed cell, 9 runs (8 atoms, 336 k-points, spin-polarised): from 24 s to 46 s (both of those: 3 steps) on 16 vCPUs, summing to 5.5 min."]}}